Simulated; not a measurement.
{"formula": "Ta6MnFe", "space_group": "I4/mmm", "property": "altermagnetism and spin splitting", "method": {"name": "r²SCAN", "program": "dft", "known_error": "Its classing of a given order agreed with a second analysis for all 137 antiferromagnets in our tests, so it is as sure as the calculated order and structure."}, "notes": ["The values leave out spin–orbit coupling.", "The remaining notes are on the crystal's structure and ground state.", "r²SCAN puts the magnetic metals Cr, Fe and Co too low in energy beside many of their compounds, so one that has been made can seem unstable, most of all where that element is among its competing phases.", "r²SCAN can give a metal moments that are too large, or that the real one lacks, and can choose the wrong order."], "caution": "The crystal's structure or ground state is in some doubt; see the notes after the results.", "values": {"is_altermagnet": false, "largest_spin_moment_within_a_sphere_μB": 1.67}, "structure": {"cell": {"a": 4.439, "c": 13.164}, "sites": [["Ta", "4e", 0, 0, 0.2498], ["Ta", "8g", 0, 0.5, 0.1144], ["Mn", "2a", 0, 0, 0], ["Fe", "2b", 0, 0, 0.5]], "relaxed_in": "r²SCAN", "starting_structure": "a calculated one from the Alexandria database"}, "ground_state": {"method": "r²SCAN", "program": "dft", "energy_above_hull_meV_per_atom": 54, "magnetic_order": "antiferromagnetic", "kind_of_order_is_decided_in_this_method": false}, "notes_on_the_results": {"notes": ["In the calculated order, spins are parallel out to 6.28 Å, and opposed in all of the Fe–Mn pairs at 6.58 Å and in none at 7.02 Å. The real crystal's pattern can be another.", "It isn't an altermagnet, since a translation takes one spin's atoms to the other's, which makes the two spins' bands the same at every k-point. None of the orders that were searched is one.", "The remaining notes are on the crystal's structure and ground state.", "The magnetic order is undecided, since the lowest states are too close to rank with confidence."]}}